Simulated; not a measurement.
{"formula": "Cs2Ag2Br5", "space_group": "P4/mmm", "property": "optical response and colour of a metal", "method": {"name": "r²SCAN+rVV10", "program": "dft", "known_error": "In our tests on 21 metals, its reflectance near 633 nm missed the measured one by 4 percentage points in the median, but by 19 to 28 in copper, TiN and AuAl₂, and in an earlier test by 38 in VN."}, "notes": ["The spectrum is that of independent particles, without local fields or spin–orbit coupling. The free electrons' damping isn't calculated, but taken as 0.1 eV. The transitions between bands are smeared by 0.1 eV, and their lifetimes, which would smooth peaks and dips, are left out.", "A reflectance is a flat surface's at normal incidence, and the colour is that of its mirror reflection in daylight. They and ε are means over polarisations. The film is free-standing and has that mean ε, and the sunlight is AM1.5G. The sphere is far smaller than the wavelength, and a value for a range is a mean over photon energy. The dip is the lowest clear local minimum from 390 to 750 nm, and its place is only rough.", "r²SCAN+rVV10 puts the filled d bands of Ag too high, so any transitions from them begin too low, in a true metal by some tenths of an eV.", "The lowest plasmon is taken as the first energy at which ε₁ rises through zero with an ε₂ under 2, or under 5 if that zero is sharp. The strongest peak of energy loss can lie far higher."], "caution": "The crystal's structure or ground state is in some doubt; see the notes after the results.", "structure": {"cell": {"a": 5.311, "c": 10.914}, "sites": [["Cs", "1a", 0, 0, 0], ["Cs", "1b", 0, 0, 0.5], ["Ag", "2h", 0.5, 0.5, 0.2533], ["Br", "1c", 0.5, 0.5, 0], ["Br", "4i", 0, 0.5, 0.277]], "relaxed_in": "r²SCAN+rVV10", "starting_structure": "a calculated one from the Alexandria database"}, "values": {"unscreened_plasma_energy_of_free_electrons_eV": 2.2, "least_unscreened_plasma_energy_over_polarisations_eV": 0.15, "polarisation_of_plasmon_and_onset": "across c", "lowest_plasmon_eV": 1.73, "interband_onset_eV": null, "width_of_clear_window_above_plasmon_eV": 0.0, "reflectance_percent": {"450 nm": 7, "550 nm": 5, "633 nm": 7, "650 nm": 8}, "permittivity_at_633_nm": {"ε1": 1.7, "ε2": 0.72}, "dip_in_reflectance": {"wavelength_nm": 530, "reflectance_percent": 4}, "interband_ε2": {"0.5 eV": 9.0, "0.75 eV": 1.7, "1 eV": 0.65, "1.25 eV": 1.7, "1.5 eV": 1.2, "2 eV": 0.63, "3 eV": 0.26, "5 eV": 1.6}, "colour_CIELAB": {"L*": 27, "a*": 10, "b*": -7, "C*": 12}, "sunlight_absorbed_by_an_opaque_piece_percent": 79, "daylight_through_a_10_nm_film_percent": 95, "width_of_hyperbolic_range_eV": 0.79, "absorption_of_a_small_sphere_in_water_um2_per_um3": {"400 to 700 nm": 3.6, "700 to 1350 nm": 20}, "mean_interband_ε2_from_800_to_2500_nm": 2.3}, "ground_state": {"method": "r²SCAN+rVV10", "program": "dft", "energy_above_hull_meV_per_atom": 29, "magnetic_order": "none"}, "notes_on_the_results": {"notes": ["The free electrons' plasma energy is 2.20 eV (2.7 across c and 0.1 along c). The plasmon is given for light polarised across c, where the crystal conducts best. With the transitions between bands, the lowest plasmon lies at 1.73 eV, where that polarisation's ε₁ rises through zero and ε₂, with the free electrons' part, is 1.4. By axis, the lowest plasmons are: 1.73 eV across c and none under 8 eV along c.", "Up to 8 eV, the mean ε₂ of the transitions between bands has local peaks of 9.3 at 0.5 eV, 1.7 at 1.3 eV and 1.8 at 4.7 eV. For light polarised across c, the ε₂ of the transitions between bands is already over 1 at 0.3 eV, the lowest energy that is looked at, so no onset is given. But it falls under 1 higher up. Counting only energies below 5 eV, it stays there longest from 1.83 eV, and that stretch ends at 3.68 eV. It is over 1 at the plasmon, so no clear window, in which it would stay under 1, opens there.", "At 633 nm, depending on the polarisation, it reflects 6% across c and 9% along c, a contrast of 3 points.", "Between 0.5 and 5 eV, a small sphere of it in water absorbs with its most prominent peak at 1.01 eV, where its cross-section for each volume is 44 μm² per μm³ and ε is −3.6 + 1.6i for the polarisation that absorbs most. The sphere's plasmon needs ε₁ near −3.5 and a small ε₂.", "From 0.3 eV, the lowest energy that is looked at, to 1.09 eV the crystal is hyperbolic: ε₁ is negative for one polarisation and positive for another, and in both larger in size than ε₂. The loss matters least at 0.88 eV, where ε is −7.4 + 2.1i across c and 3.5 + 0.10i along c. Its upper end is set by the negative ε₁, and just beyond it ε is −2.0 + 2.1i across c.", "The remaining notes are on the crystal's structure and ground state.", "By the formula's charges, there are holes on its Ag or its anions, which r²SCAN+rVV10 may spread too far. So the real crystal may have moments or a gap, as most other salts with such holes do in our calculations."]}, "run_times": {"this_property": ["r²SCAN+rVV10 single point with independent-particle optics (9 atoms, 192 k-points, 48-point k-mesh for the optics, 128 bands, k·p interpolation between the k-points): 86 s on 4 vCPUs (Intel Xeon)."]}}